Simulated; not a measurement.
{"series": "Al(CH3)2* + CuCl* → Al(CH3)2Cl* + Cu*, on the clean faces of conductors", "what_changes": "the face", "about": "These values are gathered from the members' own records, and the series may have further members that aren't given here. A pair of members is compared in the methods that have both. The methods disagree on it if two put it in opposite orders, each by more than any stated margin, and it's otherwise too close to tell if one is within that margin. Signs are counted likewise. A percentage is null where the mean size is within the margin. Agreement between methods doesn't show that they're right.", "quantities": [{"quantity": "the reaction's energy, in eV", "methods_and_checks": ["Plane-wave PAW DFT. rev-vdW-DF2 made the structures and vibrations, from starts that learned potentials proposed, and r²SCAN+rVV10, optB88-vdW and RPBE are single points on those structures. optB88-vdW is close kin to rev-vdW-DF2, so their agreement shows little, and RPBE has no dispersion, so it binds large fragments too weakly. A star marks what is adsorbed. Each fragment is alone in its cell on a clean face, where a film that grows is crowded and rough. Energies are electronic, with no zero-point energy unless they say so. Against 9 binding energies of H, O and small molecules on Ru, Rh and Ir, derived from measurements, the mean absolute error was 0.33 eV (29% of the mean size) in rev-vdW-DF2, 0.49 (43%) in r²SCAN+rVV10, 0.33 (29%) in optB88-vdW and 0.29 (25%) in RPBE. In rev-vdW-DF2, all of them were too strong. RPBE's error is mostly that of NH₃ and two alkanes, which it binds too weakly or not at all. In rev-vdW-DF2, 7 differences between them of over 0.2 eV (0.61 on average) were 25% off, and 100% had the right sign. So rev-vdW-DF2 missed our pass mark (0.2 eV and 25%, with differences under 50% off and 85% right in sign). Trends between faces are barely tested. No measured case had a halogen, a precursor or a large ligand, or was on Mo or a compound. In all 26 whole reactions that were checked against tabulated enthalpies (of metal halides, carbonyls and RuO₄), all four methods put the way from the gaseous precursor to the film too far uphill, by a mean 1.6 to 1.9 eV a molecule (47% to 57% of the mean size). Their spread doesn't show this error, and how it's shared among the steps is unknown."], "members": [{"member": "Cu(111)", "rev-vdW-DF2": -0.18, "r²SCAN+rVV10": -0.12, "optB88-vdW": -0.21, "RPBE": -0.09}, {"member": "η₂-CuAl(001)", "rev-vdW-DF2": 0.05, "r²SCAN+rVV10": 0.14, "optB88-vdW": -0.01, "RPBE": -0.01}, {"member": "θ-CuAl₂(001)", "note": "Cu* moves distant atoms of the slab by up to 0.63 Å, so its energy may include a change of the face itself.", "rev-vdW-DF2": -0.32, "r²SCAN+rVV10": -0.39, "optB88-vdW": -0.44, "RPBE": -0.28}, {"member": "θ-CuAl₂(101)", "rev-vdW-DF2": -0.27, "r²SCAN+rVV10": -0.28, "optB88-vdW": -0.3, "RPBE": -0.25}], "agreement": {"margin": 0.05, "all methods but RPBE": {"on_each_member's_sign": {"agree": 3, "disagree": 0, "too_close_to_tell": 1}, "on_each_pair's_order": {"agree": 5, "disagree": 0, "too_close_to_tell": 1}}, "all methods": {"on_each_member's_sign": {"agree": 3, "disagree": 0, "too_close_to_tell": 1}, "on_each_pair's_order": {"agree": 5, "disagree": 0, "too_close_to_tell": 1}}, "r²SCAN+rVV10 against rev-vdW-DF2": {"on_each_member's_sign": {"agree": 3, "disagree": 0, "too_close_to_tell": 1}, "on_each_pair's_order": {"agree": 5, "disagree": 0, "too_close_to_tell": 1}, "mean_difference": 0.0175, "mean_absolute_difference_as_percent_of_the_mean_size": 28.0, "mean_absolute_difference_in_changes_between_members_as_percent_of_their_mean_size": 45.8}, "optB88-vdW against rev-vdW-DF2": {"on_each_member's_sign": {"agree": 3, "disagree": 0, "too_close_to_tell": 1}, "on_each_pair's_order": {"agree": 5, "disagree": 0, "too_close_to_tell": 1}, "mean_difference": -0.06, "mean_absolute_difference_as_percent_of_the_mean_size": 29.3, "mean_absolute_difference_in_changes_between_members_as_percent_of_their_mean_size": 25.0}, "RPBE against rev-vdW-DF2": {"on_each_member's_sign": {"agree": 3, "disagree": 0, "too_close_to_tell": 1}, "on_each_pair's_order": {"agree": 5, "disagree": 0, "too_close_to_tell": 1}, "mean_difference": 0.0225, "mean_absolute_difference_as_percent_of_the_mean_size": 25.6, "mean_absolute_difference_in_changes_between_members_as_percent_of_their_mean_size": 39.2}}}, {"quantity": "the barrier, as the rise from the reactants to the highest of them, the top and the products, in eV", "methods_and_checks": ["Plane-wave PAW DFT. rev-vdW-DF2 made the structures and vibrations, from starts that learned potentials proposed, and r²SCAN+rVV10, optB88-vdW and RPBE are single points on those structures. optB88-vdW is close kin to rev-vdW-DF2, so their agreement shows little, and RPBE has no dispersion, so it binds large fragments too weakly. A star marks what is adsorbed. Each fragment is alone in its cell on a clean face, where a film that grows is crowded and rough. Energies are electronic, with no zero-point energy unless they say so. Against 15 barriers of small molecules on Ru, Rh, Ir and NiAl, derived from measurements (three are those of functionals that match molecular beams, one of them RPBE), the mean absolute error was 0.41 eV (46% of the mean size) in rev-vdW-DF2, 0.50 (55%) in r²SCAN+rVV10, 0.35 (39%) in optB88-vdW and 0.16 (18%) in RPBE. On average rev-vdW-DF2 put the 7 from the gas 0.56 eV (77%) too low, the 5 splittings on the surface 0.29 eV (31%) too low and the 3 recombinations 0.28 eV (22%) too high. In rev-vdW-DF2, 29 differences between them of over 0.2 eV (0.87 on average) were 58% off, and 86% had the right sign. So rev-vdW-DF2 missed our pass mark (0.2 eV and 25%, with differences under 50% off and 85% right in sign). RPBE met it. Trends between faces are barely tested. No measured case had a halogen, a precursor or a large ligand, or was on Mo or a silicide. In all 26 whole reactions that were checked against tabulated enthalpies (of metal halides, carbonyls and RuO₄), all four methods put the way from the gaseous precursor to the film too far uphill, by a mean 1.6 to 1.9 eV a molecule (47% to 57% of the mean size). Their spread doesn't show this error, and how it's shared among the steps is unknown."], "members": [{"member": "Cu(111)", "note": "On the lowest proposed path DFT couldn't converge this step's saddle, so the barrier is only an estimate, which may be too high or too low. The minimum just before the top, with the reactants side by side, lies 0.36 eV below them apart, so the barrier from there is that much higher.", "rev-vdW-DF2": 0.0, "r²SCAN+rVV10": 0.0, "optB88-vdW": 0.0, "RPBE": 0.03}, {"member": "η₂-CuAl(001)", "rev-vdW-DF2": 0.31, "r²SCAN+rVV10": 0.24, "optB88-vdW": 0.32, "RPBE": 0.28}, {"member": "θ-CuAl₂(001)", "note": "Cu* moves distant atoms of the slab by up to 0.63 Å, so its energy may include a change of the face itself. The minimum just before the top, with the reactants side by side, lies 0.35 eV below them apart, so the barrier from there is that much higher.", "rev-vdW-DF2": 0.04, "r²SCAN+rVV10": 0.16, "optB88-vdW": 0.0, "RPBE": 0.0}, {"member": "θ-CuAl₂(101)", "rev-vdW-DF2": 0.0, "r²SCAN+rVV10": 0.0, "optB88-vdW": 0.0, "RPBE": 0.03}], "agreement": {"margin": 0.05, "all methods but RPBE": {"on_each_member's_sign": {"agree": 1, "disagree": 0, "too_close_to_tell": 3}, "on_each_pair's_order": {"agree": 3, "disagree": 0, "too_close_to_tell": 3}}, "all methods": {"on_each_member's_sign": {"agree": 1, "disagree": 0, "too_close_to_tell": 3}, "on_each_pair's_order": {"agree": 3, "disagree": 0, "too_close_to_tell": 3}}, "r²SCAN+rVV10 against rev-vdW-DF2": {"on_each_member's_sign": {"agree": 1, "disagree": 0, "too_close_to_tell": 3}, "on_each_pair's_order": {"agree": 3, "disagree": 0, "too_close_to_tell": 3}, "mean_difference": 0.0125, "mean_absolute_difference_as_percent_of_the_mean_size": 54.3, "mean_absolute_difference_in_changes_between_members_as_percent_of_their_mean_size": 58.8}, "optB88-vdW against rev-vdW-DF2": {"on_each_member's_sign": {"agree": 1, "disagree": 0, "too_close_to_tell": 3}, "on_each_pair's_order": {"agree": 3, "disagree": 0, "too_close_to_tell": 3}, "mean_difference": -0.0075, "mean_absolute_difference_as_percent_of_the_mean_size": 14.3, "mean_absolute_difference_in_changes_between_members_as_percent_of_their_mean_size": 15.5}, "RPBE against rev-vdW-DF2": {"on_each_member's_sign": {"agree": 1, "disagree": 0, "too_close_to_tell": 3}, "on_each_pair's_order": {"agree": 3, "disagree": 0, "too_close_to_tell": 3}, "mean_difference": -0.0025, "mean_absolute_difference_as_percent_of_the_mean_size": 37.1, "mean_absolute_difference_in_changes_between_members_as_percent_of_their_mean_size": 27.8}}}]}